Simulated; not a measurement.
{"formula": "ZnMoTeO6", "space_group": "P2_12_12", "property": "vacancy", "of": {"defect": "Mo vacancy", "charge": 0}, "method": {"name": "r²SCAN+rVV10 supercell, relaxed in a fixed cell", "program": "dft", "known_error": "In 25 pure metals the vacancy's energy was 0.3 eV from the measured one on average and up to 1.1 eV off, and five vacancies other than O's in compounds with a gap were 0.2 to 1.1 eV too low; no alloy or metallic compound was checked, and of magnetic compounds only two oxides, whose O vacancies were 0.3 and 0.9 eV too high."}, "notes": ["It is in a supercell of 72 atoms that repeats every 10.3 Å.", "In the compound the chemical potential of Mo is at most its element's, and wherever it is lower, the vacancy costs less by as much.", "Only the neutral defect was calculated, though in a crystal with a gap a charged one may cost less.", "The values leave out spin–orbit coupling.", "The remaining notes are on the crystal's structure and ground state.", "In a wide-gap oxide of Ti, V, Nb, Ta, Mo or W, the gap in r²SCAN+rVV10 is typically 0 to 15% below the measured edge of absorption, by our tests."], "caution": "Some of these results are doubtful; see the notes after them.", "structure": {"cell": {"a": 5.019, "b": 5.241, "c": 8.812}, "sites": [["Zn", "2a", 0, 0, 0.0237], ["Mo", "2b", 0, 0.5, 0.6892], ["Te", "2b", 0, 0.5, 0.2478], ["O", "4c", 0.1523, 0.2845, 0.5721], ["O", "4c", 0.2238, 0.6745, 0.1072], ["O", "4c", 0.2367, 0.1772, 0.2068]], "relaxed_in": "r²SCAN+rVV10", "starting_structure": "a measured one from the Crystallography Open Database"}, "values": {"formation_energy_with_its_atom_put_in_its_element_eV": 10.61, "element_as": "bcc Mo (space group Im-3m)", "change_of_net_moment_muB": 0.0}, "ground_state": {"method": "r²SCAN+rVV10", "program": "dft", "energy_above_hull_meV_per_atom": 13, "magnetic_order": "none"}, "notes_on_the_results": {"notes": ["Those differ slightly, which adds to the error of any difference between the runs, and can by itself fail a check.", "With no atom moved, it would take 20.69 eV in a run without spin, and perhaps far less with spin.", "Relaxing moves the nearest atoms: 4 O by 0.07 to 1.03 Å inwards. That counts only the distance from the site, and the whole move is up to 1.48 Å. The distances that shorten by 0.4 Å or more, to under 3.6 Å, are 1 O–O from 2.73 to 1.35 Å, 2 O–O from 2.89 to 1.47 Å, 2 O–Te from 4.43 to 3.19 Å, 2 O–Zn from 4.12 to 3.15 Å, 2 O–O from 2.86 to 2.31 Å and 2 O–O from 4.54 to 3.56 Å.", "The crystal's gap in r²SCAN+rVV10 is 3.26 eV, and the vacancy leaves no level deep in it, and no free electrons or holes. Its filled levels lie up to about 0.2 eV above the valence band.", "A learned potential (PET-OMat) gave DFT its first guess. It also pushed the atoms around this vacancy to look for other minima, and the lowest that it reached in that way led DFT to a higher form. Eight further starting structures for DFT had a new bond or two between the vacancy's anions, or one anion moved into the empty site. One of the first kind gave the lowest form. Also relaxed: the same site from a starting structure with bonded anions, 0.05 eV higher (its largest move is O's 1.20 Å, its shortest new contact is O–O at 1.20 Å and its highest filled level lies about 0.4 eV above the valence band); the same site from a starting structure with bonded anions, 0.14 eV higher (its largest move is O's 1.24 Å and its shortest new contact is O–O at 1.20 Å); the same site from its first guess, 0.16 eV higher (its largest move is O's 1.38 Å and its shortest new contact is O–O at 1.27 Å); the same site from a starting structure with an anion in the empty site, 0.43 eV higher; the same site from a pushed guess, 0.49 eV higher; the same site from a starting structure with an anion in the empty site, 0.64 eV higher; the same site from a starting structure with bonded anions, 2.57 eV higher."]}, "run_times": {"this_property": ["The learned potential PET-OMat, relaxations of a supercell with a vacancy (71 atoms, 1 defect position): 99 s on 16 vCPUs (AMD EPYC).", "r²SCAN+rVV10 relaxation in a fixed cell, 14 runs (9 k-points): from 36 s (72 atoms, 6 steps) to 3.7 min (71 atoms, spin-polarised, 13 steps) on 16 vCPUs, summing to 20 min.", "r²SCAN+rVV10 single point, 24 runs (71 atoms): from 15 s (16 k-points) to 2.0 min (9 k-points, spin-polarised) on 16 vCPUs, summing to 19 min.", "r²SCAN+rVV10 single point, 2 runs (18 atoms): 8 s (36 k-points) and 9 s (64 k-points) on 4 vCPUs (AMD EPYC).", "r²SCAN+rVV10 single point, 4 runs (71 atoms, 9 k-points, spin-polarised): 6.3 to 15 min each on 16 vCPUs, summing to 42 min.", "Together these used 22 vCPU-hours.", "Its runs, timed or not, include those on the perfect crystal, but not any shared ones behind its element's energy."]}}